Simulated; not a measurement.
{"formula": "YN", "space_group": "P6_3/mmc", "property": "Seebeck coefficient against doping and temperature", "of": {"carriers": "holes"}, "method": {"name": "Boltzmann equation at a constant relaxation time, on HSE06's bands with spin–orbit coupling, as our own script fitted them to its levels and r²SCAN's", "program": "The DFT code and BoltzTraP2 26.3.1", "known_error": "In our only tests with gaps over 1 eV in r²SCAN, on three oxides and TiCoSb, whose gaps reach 2.2 eV, it fell short of all 14 measured coefficients, typically by a third."}, "notes": ["BoltzTraP2 interpolated the bands from 134 k-points that symmetry leaves distinct, and misses further points near the edges by about 1 meV.", "Each mass is that of one parabolic band with as many holes and the same conductivity or Seebeck coefficient.", "The values without an axis are for grains of all orientations side by side.", "While one sign of carrier conducts, the coefficient depends on how the relaxation time changes with energy, and not on its length. The second set of values has scattering in proportion to the density of states, which in doped crystals missed measurements by more, nearly always falling short, and sometimes had the wrong sign.", "Doping only moves the Fermi level in the static crystal's bands, which is crude at 10²¹ per cm³. Phonon drag and polarons are left out, and whether the crystal can be so doped or so heated isn't calculated.", "The remaining notes are on the crystal's structure and ground state.", "The gap in r²SCAN is typically 20 to 30% too narrow, by our tests."], "caution": "Some of these results are doubtful; see the notes after them.", "values": {"net_doping_per_cm3": [1e+18, 1e+19, 1e+20, 1e+21], "seebeck_coefficient_microvolt_per_K": {"300 K": [416, 224, 76, 37], "600 K": [512, 317, 146, 72], "900 K": [584, 388, 208, 103]}, "seebeck_coefficient_with_scattering_by_density_of_states_microvolt_per_K": {"300 K": [364, 178, 46, 4], "600 K": [453, 258, 86, 2], "900 K": [504, 308, 123, 8]}, "seebeck_coefficient_by_axis_microvolt_per_K": {"a": {"300 K": [415, 223, 76, 43], "600 K": [513, 318, 149, 83], "900 K": [592, 396, 219, 116]}, "c": {"300 K": [416, 225, 77, 34], "600 K": [512, 317, 144, 67], "900 K": [581, 385, 205, 97]}}, "conductivity_over_relaxation_time_1e18_per_ohm_m_s": {"300 K": [0.073, 0.72, 6.8, 49], "600 K": [0.069, 0.68, 6.5, 47], "900 K": [0.063, 0.63, 6.0, 45]}, "conductivity_over_relaxation_time_by_axis_1e18_per_ohm_m_s": {"a": {"300 K": [0.028, 0.27, 2.5, 21], "600 K": [0.026, 0.26, 2.5, 21], "900 K": [0.024, 0.24, 2.4, 20]}, "c": {"300 K": [0.16, 1.6, 15, 100], "600 K": [0.15, 1.5, 15, 100], "900 K": [0.14, 1.4, 13, 95]}}, "undoped_seebeck_coefficient_microvolt_per_K": {"900 K": -48}, "undoped_seebeck_coefficient_with_scattering_by_density_of_states_microvolt_per_K": {"900 K": 26}, "undoped_seebeck_coefficient_by_axis_microvolt_per_K": {"a": {"900 K": -371}, "c": {"900 K": 136}}, "undoped_conductivity_over_relaxation_time_1e18_per_ohm_m_s": {"900 K": 0.00016}, "undoped_conductivity_over_relaxation_time_by_axis_1e18_per_ohm_m_s": {"a": {"900 K": 8.9e-05}, "c": {"900 K": 0.00031}}, "undoped_carriers_of_each_sign_per_cm3": {"900 K": 1300000000000000.0}, "fermi_level_below_the_valence_band_top_eV": {"300 K": [-0.06, 0.01, 0.13, 0.43], "600 K": [-0.18, -0.05, 0.11, 0.41], "900 K": [-0.32, -0.14, 0.07, 0.39]}, "conductivity_mass_in_electron_masses": {"300 K": [0.39, 0.39, 0.42, 0.58], "600 K": [0.41, 0.41, 0.43, 0.59], "900 K": [0.45, 0.45, 0.47, 0.62]}, "seebeck_mass_in_electron_masses": {"300 K": [0.55, 0.55, 0.57, 1.2], "600 K": [0.58, 0.58, 0.63, 1.2], "900 K": [0.67, 0.68, 0.74, 1.2]}, "highest_power_factor_over_relaxation_time_1e10_W_per_m_K2_s": {"300 K": 6.6, "600 K": 24, "900 K": 48}, "doping_at_that_power_factor_per_cm3": {"300 K": 9e+20, "600 K": 1e+21, "900 K": 1e+21}, "seebeck_coefficient_at_that_power_factor_microvolt_per_K": {"300 K": 38, "600 K": 72, "900 K": 103}, "with_a_coefficient_of_at_least_100_microvolt_per_K": {"highest_power_factor_over_relaxation_time_1e10_W_per_m_K2_s": {"300 K": 4.4, "600 K": 17}, "doping_at_that_power_factor_per_cm3": {"300 K": 4e+19, "600 K": 3e+20}, "seebeck_coefficient_at_that_power_factor_microvolt_per_K": {"300 K": 130, "600 K": 101}}, "gap_of_these_bands_eV": 1.69}, "structure": {"cell": {"a": 4.019, "c": 4.904}, "sites": [["Y", "2c", "1/3", "2/3", 0.25], ["N", "2d", "1/3", "2/3", 0.75]], "relaxed_in": "r²SCAN", "starting_structure": "a calculated one from the Materials Project"}, "ground_state": {"method": "r²SCAN", "program": "dft", "energy_above_hull_meV_per_atom": 105, "magnetic_order": "none"}, "notes_on_the_results": {"notes": ["The bands are r²SCAN's, corrected by a fit to HSE06's own levels at 63 k-points. Near the edges the fit misses a point that is left out of it by about 1 meV, on average.", "The bands have a gap of 1.69 eV, against a gap of 1.11 eV in r²SCAN with spin–orbit coupling.", "Within 0.3 eV of their top, the valence bands have maxima at Γ (one valley) and at K (2 valleys, 0.28 eV lower). Valleys with a barrier of under 15 meV between them count as one.", "The undoped values hang on the gap, and the coefficient above all on the assumption that electrons and holes have the same relaxation time. At 900 K the two sets disagree even in its sign, so the bands alone don't settle it. At 900 K they hold only for a perfect crystal, since a real one's defects can outnumber so few carriers. At 900 K the coefficient can be tens of μV/K off, since the sums count no state over 18 kT from the Fermi level. At 300 and 600 K the gap is too wide for the sums to give them.", "The highest power factor is sought among the dopings of 10¹⁷ to 10²¹ per cm³ that give the coefficient the carriers' own sign, and leave the Fermi level within 0.5 eV of the gap. At 600 and 900 K it is still rising at one of those limits. At 300 and 600 K its coefficient is under 100 μV/K in size, so the carriers' own conduction of heat would leave a poor thermoelectric.", "The remaining notes are on the crystal's structure and ground state.", "The crystal lies 105 meV per atom above another structure of this formula, a measured one (COD 1538753) in space group Fm-3m."]}, "run_times": {"this_property": ["r²SCAN+SOC single point with band energies, 4 runs (4 atoms, 180 k-points): from 7 s (bands at 15 k-points) to 10 s (bands at 60 k-points) on 4 vCPUs (Intel Xeon), summing to 34 s.", "Gaussian-process model of a hybrid's correction to the bands, 3 runs: 1 s each on 4 vCPUs (AMD EPYC), summing to 3 s.", "HSE06+SOC single point with band energies, 2 runs (4 atoms, 5×5×5 k-mesh, light settings): 22 s (bands at 20 k-points) and 24 s (bands at 28 k-points) on 16 vCPUs (AMD EPYC).", "BoltzTraP2, band interpolation and Boltzmann transport (4 atoms, 4 bands, 134 irreducible k-points): 5 s on 4 vCPUs (AMD EPYC).", "BoltzTraP2, band interpolation and search for valleys (4 atoms, 4 bands, 134 irreducible k-points): 3 s on 4 vCPUs (AMD EPYC).", "Together these used 15 vCPU-minutes."]}}